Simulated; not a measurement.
{"formula": "BiMg30MnO32", "space_group": "P4/mmm", "property": "relaxed structure and formation energy", "method": {"name": "r²SCAN+U (U = 1.7 eV on Mn)", "program": "dft", "known_error": "On oxides and halides with a U in our tests, it missed measured formation enthalpies by 0.03 eV per atom and volumes by 1% on average. Its competing phases and elements may have used any of our builds. Put on one zero, their energies agreed within 0.13 meV per atom in nine of ten, but about one magnetic run in fifty ended in another state."}, "notes": ["A learned potential took the relaxation's first steps, and DFT finished it. No distortion of lower symmetry was looked for, except any that an order of spins or orbitals brings, so the crystal may be unstable against one.", "The values with spin–orbit coupling rest on a further run, with no atom moved and the spins started along c. All the others leave it out.", "The hull is built from a list of measured and predicted phases of these elements, in the same method. Most of those were relaxed by a learned potential and then loosely by DFT, which in a few left the potential's cell as it was.", "The energies of the metals with a U, and of O₂, F₂ and Cl₂, each have a shift that is fitted to measured formation enthalpies.", "A label such as Mg1 counts that element's sites, in the structure's order.", "The formation energy is relative to rhombohedral Bi, hcp Mg, Mn's fitted energy and O₂'s fitted energy.", "Its band edges weren't searched for again with spin–orbit coupling, so its gap with that may be too wide. Its two gaps alone don't show whether spin–orbit coupling has inverted the bands.", "In our tests on oxides, the gap in r²SCAN with a U missed measured ones by 0.5 eV on average, and was about as often too wide as too narrow.", "With spin–orbit coupling a gap in r²SCAN+U is usually too narrow, unless the bands are inverted, so it needn't be nearer the real one than the gap without.", "r²SCAN+U can choose the wrong magnetic order, or give one to a crystal that really has none."], "caution": "Some of these results are doubtful; see the notes after them.", "structure": {"cell": {"a": 8.49, "c": 8.642}, "sites": [["Bi", "1a", 0, 0, 0], ["Mg", "1b", 0, 0, 0.5], ["Mg", "1d", 0.5, 0.5, 0.5], ["Mg", "2e", 0, 0.5, 0.5], ["Mg", "2f", 0, 0.5, 0], ["Mg", "4j", 0.2552, 0.2552, 0], ["Mg", "4k", 0.2507, 0.2507, 0.5], ["Mg", "8s", 0.2531, 0, 0.2574], ["Mg", "8t", 0.2493, 0.5, 0.2523], ["Mn", "1c", 0.5, 0.5, 0], ["O", "2g", 0, 0, 0.2844], ["O", "2h", 0.5, 0.5, 0.2573], ["O", "4i", 0, 0.5, 0.2538], ["O", "4l", 0.2705, 0, 0], ["O", "4m", 0.2564, 0, 0.5], ["O", "4n", 0.2465, 0.5, 0], ["O", "4o", 0.2507, 0.5, 0.5], ["O", "8r", 0.2503, 0.2503, 0.2492]], "relaxed_in": "r²SCAN+U (U = 1.7 eV on Mn)", "before_relaxation": {"source": "a calculated one from the Materials Project", "space_group": "P4/mmm", "cell": {"a": 8.648, "c": 8.652}, "sites": [["Bi", "1a", 0, 0, 0], ["Mg", "1b", 0, 0, 0.5], ["Mg", "1d", 0.5, 0.5, 0.5], ["Mg", "2e", 0, 0.5, 0.5], ["Mg", "2f", 0, 0.5, 0], ["Mg", "4j", 0.256, 0.256, 0], ["Mg", "4k", 0.2506, 0.2506, 0.5], ["Mg", "8s", 0.2566, 0, 0.2567], ["Mg", "8t", 0.2498, 0.5, 0.2516], ["Mn", "1c", 0.5, 0.5, 0], ["O", "2g", 0, 0, 0.2697], ["O", "2h", 0.5, 0.5, 0.2564], ["O", "4i", 0, 0.5, 0.2531], ["O", "4l", 0.2685, 0, 0], ["O", "4m", 0.2525, 0, 0.5], ["O", "4n", 0.2458, 0.5, 0], ["O", "4o", 0.2492, 0.5, 0.5], ["O", "8r", 0.2491, 0.2491, 0.2487]]}}, "values": {"formation_energy_eV_per_atom": -2.853, "energy_above_hull_meV_per_atom": 103, "band_gap_eV": 0.48, "density_g_per_cm3": 4.01, "volume_Å3_per_atom": 9.73, "magnetic_order": "antiferromagnetic", "kind_of_order_is_decided_in_this_method": true, "net_moment_μB_per_formula_unit": 0.0, "formation_energy_with_spin_orbit_eV_per_atom": -2.853, "band_gap_with_spin_orbit_eV": 0.29, "dimensions_of_bonding": 3, "is_polar": false, "nearest_neighbours_Å": {"Mg–O": 1.86, "Mn–O": 2.15, "Bi–O": 2.3}, "neighbours": {"Bi": "6 O (4 at 2.30 and 2 at 2.46 Å) [BiO₆ octahedron]", "Mg1": "6 O (2 at 1.86 and 4 at 2.18 Å, the nearest two 180° apart) [MgO₆ octahedron, uneven bonds]", "Mg2 and Mg3": "6 O at 2.07 to 2.13 Å [MgO₆ octahedron]", "Mg4": "6 O (2 at 1.95, 2 at 2.09 and 2 at 2.19 Å) [MgO₆ octahedron, uneven bonds]", "Mg5, Mg6, Mg7 and Mg8": "6 O at 2.08 to 2.23 Å [MgO₆ octahedron, angles 85 to 100°]", "Mn": "6 O (4 at 2.15 and 2 at 2.22 Å) [MnO₆ octahedron]", "O1": "5 Mg (1 at 1.86 and 4 at 2.16 Å) and 1 Bi at 2.46 Å", "O2 and O6": "5 Mg at 2.08 to 2.18 Å and 1 Mn at 2.15 to 2.22 Å", "O3, O5, O7 and O8": "6 Mg at 2.07 to 2.19 Å", "O4": "5 Mg (1 at 1.95, 2 at 2.17 and 2 at 2.23 Å) and 1 Bi at 2.30 Å"}, "shortest_distances_of_other_pairs_Å": {"Mg–Mn": 2.94, "Mg–Mg": 2.96, "Bi–Mg": 3.06}, "lowest_mixture_of_other_formulas": [{"formula": "MgO", "space_group": "Fm-3m", "share_of_atoms": 0.938, "formation_energy_eV_per_atom": -3.047, "structure_is_from": "the Materials Project"}, {"formula": "Mn3O4", "space_group": "I4_1/amd", "share_of_atoms": 0.036, "formation_energy_eV_per_atom": -2.061}, {"formula": "Bi2O3", "space_group": "P2_1/c", "share_of_atoms": 0.017, "formation_energy_eV_per_atom": -1.373, "structure_is_from": "the Materials Project"}, {"formula": "Bi", "share_of_atoms": 0.009}], "energy_above_that_mixture_meV_per_atom": 103}, "notes_on_the_results": {"notes": ["Through its 6 O, Bi shares edges with 12 Mg, and corners with 6 Mg. Through its 6 O, each Mg shares edges with 0 to 1 Bi, 10 to 12 Mg and 0 to 1 Mn, and corners with 0 to 2 Bi, 2 to 6 Mg (Mg–O–Mg 168 to 180°) and 0 to 2 Mn. Through its 6 O, Mn shares edges with 12 Mg, and corners with 6 Mg.", "No other structure of this formula was found to lie lower.", "Occupations of the d shells' natural orbitals, out of 1 for each spin, with U = 1.7 eV on Mn: Mn, majority 1.00 × 4, 0.99 and minority 0.11, 0.10, 0.04 × 3.", "The electrons with a U may settle in several states, and this is the lowest that a search found in this cell.", "Whether the band gap is direct is left open, since the calculated cell, of 128 atoms, is nearly 64 copies of a smaller one, whose bands it folds together."]}, "run_times": {"relaxation_and_ground_state": ["The learned potential PET-OMat, first guess at the structure, which DFT may not use (64 atoms): 7 s on 4 vCPUs (Intel Xeon).", "r²SCAN+U single point, 15 runs (spin-polarised): from 11 s (64 atoms, 3×3×3 k-mesh) to 92 s (64 atoms, 128 k-points) on 16 vCPUs, summing to 9.1 min.", "r²SCAN+U search for the lowest filling of the orbitals (64 atoms, 4 k-points, spin-polarised, light settings): 74 s on 4 vCPUs (Intel Xeon).", "r²SCAN+U search for the lowest filling of the orbitals (128 atoms, 4 k-points, spin-polarised, light settings): 50 s on 16 vCPUs (Intel Xeon).", "r²SCAN+U relaxation (64 atoms, 54 k-points, spin-polarised, 11 steps): 2.6 min on 16 vCPUs (Intel Xeon).", "r²SCAN+U single point with band energies, 3 runs (128 atoms, spin-polarised): from 1.9 min (8 k-points, bands at 11 k-points) to 6.0 min (36 k-points, bands at 31 k-points) on 16 vCPUs (Intel Xeon), summing to 10 min.", "r²SCAN+U+SOC single point with band energies (128 atoms, 8 k-points, bands at 11 k-points): 9.2 min on 16 vCPUs (Intel Xeon).", "Together these used 8.7 vCPU-hours."]}}